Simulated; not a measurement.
{"formula": "Na3LuCl6", "space_group": "R-3", "property": "spin–orbit splittings at the band edges", "method": {"name": "r²SCAN with spin–orbit coupling", "program": "dft", "known_error": "In our tests on 11 semiconductors with no atom heavier than tellurium, r²SCAN's split-off energies were typically 5% under the measured ones (in Carrier and Wei, arXiv:cond-mat/0403409), while its gaps are usually too narrow, and its spin splittings have had only one test against measurement (Sakano et al., arXiv:1205.3005)."}, "notes": ["The bands, and so the gap, were made self-consistent with spin–orbit coupling, with no atom moved.", "The crystal has an inversion, which with time reversal keeps every level twofold, so no band's spins are split.", "Coordinates of k are in the reciprocal axes of the conventional cell.", "The remaining notes are on the crystal's structure and ground state.", "The gap of a halide in r²SCAN+rVV10 is typically 25 to 35% too narrow, by our tests."], "caution": "Some of these results are doubtful; see the notes after them.", "values": {"r²SCAN_gap_without_the_coupling_eV": 6.24, "r²SCAN_gap_with_the_coupling_eV": 6.18, "valence_top_at": "Γ", "conduction_bottom_at": "zone-boundary point k = (0.5, 0, 0.5)", "valence_spin_splitting_meV": 0, "valence_spin_splitting_coefficient_α_eV_Å": 0, "conduction_spin_splitting_meV": 0, "conduction_spin_splitting_coefficient_α_eV_Å": 0}, "structure": {"cell": {"a": 6.921, "c": 18.276}, "sites": [["Na", "3a", 0, 0, 0], ["Na", "6c", 0, 0, 0.3019], ["Lu", "3b", 0, 0, 0.5], ["Cl", "18f", 0.0236, 0.3098, 0.5846]], "relaxed_in": "r²SCAN+rVV10", "starting_structure": "a calculated one from the Open Quantum Materials Database"}, "ground_state": {"method": "r²SCAN+rVV10", "program": "dft", "energy_above_hull_meV_per_atom": 12, "magnetic_order": "none"}, "notes_on_the_results": {"notes": ["Without the coupling, the valence edge at Γ has three levels within 81 meV. With it, the second pair of levels there lies 64 meV lower than the first, and the third 143 meV lower. The closest fit to one threefold level has a split-off energy of 95 meV. That doesn't count as a value, since without the coupling another level lies only 142 meV beyond them, and may be among those pairs.", "Without the coupling, the conduction edge at the zone-boundary point k = (0.5, 0, 0.5) has three levels within 262 meV. With it, the second pair of levels there lies 150 meV higher than the first, and the third 361 meV higher. The closest fit to one threefold level has a split-off energy of 217 meV, with the reverse of the coupling's sign in p orbitals. That doesn't count as a value, since unrelated levels can fit an energy so far under their spread by chance.", "The remaining notes are on the crystal's structure and ground state.", "The crystal lies 12 meV per atom above another structure of this formula, one built by analogy with a form of Na₃GdBr₆, in space group R3."]}, "run_times": {"this_property": ["r²SCAN single point, 2 runs (10 atoms): 8 s (50 k-points) and 8 s (196 k-points) on 4 vCPUs.", "r²SCAN single point with band energies, 2 runs (10 atoms, 50 k-points): 7 s (bands at 41 k-points) and 9 s (bands at 17 k-points) on 4 vCPUs.", "r²SCAN+SOC single point with band energies (10 atoms, 50 k-points, with a search for the band edges over many further k-points): 6 s on 16 vCPUs (AMD EPYC).", "Together these used 3.7 vCPU-minutes."]}}